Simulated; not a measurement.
{"formula": "V2O5", "space_group": "P2_1/m", "property": "electronic permittivity and Born charges", "method": {"name": "HSE06 perturbation theory, with the ions held, on the structure from r²SCAN+rVV10", "program": "dft", "known_error": "In our tests of HSE06 on 19 crystals without moments, the electronic permittivity was typically 2% from the measured one, and at worst 35% too low."}, "notes": ["The indices and the reflectance, at normal incidence, hold well below the gap and above the vibrations, and the polarisability is by Clausius and Mossotti's relation. A single permittivity is a mean over directions, and the single index and the reflectance follow from the mean electronic permittivity. The principal indices are listed lowest first, and the birefringence is their spread.", "Tensors have x along a and y in the plane of a and b, and a Born tensor is that of the atom at its site's listed position, with a row for each direction of the field. An element's sites are numbered in the structure's order.", "The structure's stability wasn't tested in HSE06.", "The remaining notes are on the crystal's structure and ground state.", "The measured crystal that matches it was made under high pressure, and may be only metastable at normal pressure.", "A real form can lie above another if it is made at high pressure or temperature. DFT can also misrank two forms, as r²SCAN puts rutile above anatase, and hcp Co above bcc.", "The gap in r²SCAN+rVV10 is typically 20 to 30% too narrow, by our tests."], "caution": "The crystal's structure or ground state is in some doubt; see the notes after the results.", "values": {"electronic_permittivity": 5.39, "refractive_index": 2.32, "principal_refractive_indices": [2.026, 2.425, 2.487], "birefringence": 0.461, "reflectance_below_the_gap": 0.158, "electronic_polarisability_Å3_per_formula_unit": 11.1, "electronic_permittivity_tensor": [[5.79, 0, 0.4], [0, 6.18, 0], [0.4, 0, 4.2]], "born_charges_e": [{"site": "V1", "mean": 5.66, "tensor": [[6.06, 0, 1.47], [0, 7.03, 0], [0.13, 0, 3.88]]}, {"site": "V2", "mean": 5.82, "tensor": [[6.79, 0, -0.17], [0, 6.9, 0], [0.99, 0, 3.76]]}, {"site": "O1", "mean": -2.3, "tensor": [[-4.1, 0, -2.01], [0, -1.1, 0], [-1.2, 0, -1.68]]}, {"site": "O2", "mean": -2.84, "tensor": [[-1.37, 0, -0.08], [0, -5.66, 0], [-0.18, 0, -1.49]]}, {"site": "O3", "mean": -2.26, "tensor": [[-5.1, 0, 1.41], [0, -0.91, 0], [0.69, 0, -0.77]]}, {"site": "O4", "mean": -1.19, "tensor": [[-0.91, 0, -0.53], [0, -0.39, 0], [-0.6, 0, -2.28]]}, {"site": "O5", "mean": -2.89, "tensor": [[-1.37, 0, -0.08], [0, -5.87, 0], [0.17, 0, -1.42]]}]}, "measured": ["Measured on V2O5 (Pmmn): electronic permittivity 4.", "Measured on V2O5 (Pmmn): refractive index 2.42."], "structure": {"cell": {"a": 6.261, "b": 3.537, "c": 7.043, "beta": 90.46}, "sites": [["V", "2e", 0.1954, 0.25, 0.4002], ["V", "2e", 0.742, 0.25, 0.2181], ["O", "2e", 0.0369, 0.25, 0.1983], ["O", "2e", 0.261, 0.25, 0.6958], ["O", "2e", 0.4397, 0.25, 0.3242], ["O", "2e", 0.6765, 0.25, 0.0038], ["O", "2e", 0.8542, 0.25, 0.5325]], "relaxed_in": "r²SCAN+rVV10", "starting_structure": "a measured one from the Crystallography Open Database"}, "ground_state": {"method": "r²SCAN+rVV10", "program": "dft", "energy_above_hull_meV_per_atom": 16, "magnetic_order": "none"}, "notes_on_the_results": {"notes": ["Light that passes straight through the layers has indices of 2.398 and 2.487, which differ by 0.089.", "The remaining notes are on the crystal's structure and ground state.", "The crystal lies 16 meV per atom above another structure of this formula, one from our own calculations in space group P4/n."]}, "run_times": {"this_property": ["HSE06 single point (14 atoms, 32 k-points): 20 s on 16 vCPUs (AMD EPYC).", "HSE06 DFPT permittivity and Born charges with their ground state (14 atoms, 32 k-points): 5.3 min on 16 vCPUs (AMD EPYC).", "Together these used 90 vCPU-minutes."]}}